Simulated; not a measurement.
{"formula": "LaNiAu", "space_group": "P2_1/c", "property": "Bader charges", "method": {"name": "r²SCAN, with Bader's analysis of the density", "program": "our DFT code", "known_error": "In our tests on over 100 crystals, our DFT code's and VASP's mean charges of an element differed by 0.01 e in the median, and by about 0.3 e at most, in perchlorates, where our DFT code's match a calculation with all the electrons."}, "notes": ["A Bader charge is not an oxidation state: in a salt it's usually smaller, and in an alloy it also counts how the atoms share the space.", "Our own script averages the atoms' charges, and gives any maximum of the density on a bond between two like atoms of a non-metal or metalloid to those atoms.", "Electrons between the atoms, as in an electride, count as an atom's unless the density has a maximum there.", "The values leave out spin–orbit coupling."], "values": {"mean_charges_e": {"La": 1.44, "Ni": -0.51, "Au": -0.94}, "mean_basin_volumes_Å3": {"La": 21.4, "Ni": 16.1, "Au": 24.3}}, "structure": {"cell": {"a": 6.3, "b": 5.517, "c": 7.664, "beta": 111.75}, "sites": [["La", "4e", 0.1943, 0.1093, 0.3754], ["Ni", "4e", 0.1718, 0.6138, 0.5286], ["Au", "4e", 0.4045, 0.5938, 0.3004]], "relaxed_in": "r²SCAN", "starting_structure": "a calculated one from the Alexandria database"}, "ground_state": {"method": "r²SCAN", "program": "our DFT code", "energy_above_hull_meV_per_atom": 68, "magnetic_order": "none"}, "run_times": {"this_property": ["Our DFT code, r²SCAN single point with Bader charges (12 atoms, 350 k-points): 31 s on 16 vCPUs (Intel Xeon)."]}}